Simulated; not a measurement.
{"material": "monolayer PbI₂ on Ag(111)", "family": "contacts to monolayer semiconductors", "design": {"channel": "PbI2", "contact": "Ag", "face": null}, "system": "monolayer PbI₂ on Ag(111)", "channel": "PbI₂", "contact": "Ag", "contact_structure": "fcc", "contact_face": "(111)", "method": "One unstrained sheet on a slab of the contact, relaxed in r²SCAN+rVV10 by our DFT code, with 0.1 eV of Gaussian smearing, from a structure that the learned potential PET-MAD had chosen and relaxed. The Fermi level and the electrostatic potential are from r²SCAN+rVV10 single points in our DFT code. The work of separation is from r²SCAN+rVV10 single points on the whole and its two parts, in our DFT code. The free sheet's HSE06 band edges, from our DFT code, with spin–orbit shifts from HSE06 runs with and without the coupling in our DFT code, are placed by the electrostatic potential at the sheet's innermost atoms. The values are the cells' weighted mean. The sheet can shift the work function even of this contact's underside, so that is taken from a single point on each bare slab, with the contact's atoms left in place, in r²SCAN+rVV10 in our DFT code. The change in the vacuum level is counted from that bare underside too, so it includes any change that the sheet makes by moving the contact's top atoms. The check against measurements used spin–orbit shifts from r²SCAN+rVV10 in VASP, and wasn't repeated with the shifts that are used here.", "check_against_measurements": {"summary": "Against published spectra of 18 monolayers on clean conductors (such as those of Bruix et al.), hole barriers were 0.20 eV off (root mean square, and 0.64 at worst), and the change from one channel to another 0.13 eV off, while three monolayer transistors' electron barriers (Xing et al. and Liu et al.) were 0.16 to 0.63 eV under the calculated ones. The change from one contact to another is much less sure: in those spectra it was 0.23 eV off, no better than predicting no change (0.20), and in devices, mostly of thicker flakes that were calculated as one sheet, it was 0.34 eV off against 0.42, a gain that rests on one laboratory's series, with only 5 of 14 large calculated changes measured at half their size or more. One more measured contact gave no result, as its relaxation didn't settle. A later comparison, with one spectrum each of MoSSe, WSSe, PtTe₂, phosphorene, arsenene and PbI₂ (such as that of Sakano et al.), was worse: their hole barriers were 0.38 eV off (0.73 for phosphorene), and a change of channel 0.41 eV, against 0.73 for predicting none. Beyond those, only the dichalcogenides of Mo and W, PtSe₂, InSe and GaSe were compared. The other properties, the metallic compounds and most of the other contacts weren't.", "properties": {"electron barrier": {"bar": "missed, with an error of 0.23 eV in a change of contact in spectra, against 0.20 for predicting no change, though it met the bar in devices and, over all the spectra, for a change of channel", "least_change_taken_as_resolved": "0.45 eV"}, "hole barrier": {"bar": "missed, with an error of 0.23 eV in a change of contact in spectra, against 0.20 for predicting no change, though it met the bar in devices and, over all the spectra, for a change of channel", "least_change_taken_as_resolved": "0.45 eV"}}, "failed": {"a barrier's change between two contacts, against spectra": "an error in a change of 0.23 eV, against a bar of 0.40 and 0.20 for predicting no change, though it beat that against devices"}}, "limits": "This is an ideal, clean and static contact to an undoped sheet, unlike a metal that is evaporated straight onto one. The free sheet's edges are moved rigidly, which leaves out the contact's screening of the gap and the mixing of their states. Barriers read from transistors can be far lower. Only pure Fe, Co and Ni have spin, and no charge density wave is looked for, though a contact's free top layer can relax into one. A thin slab's work function and the change in its vacuum level swing with its thickness, and the sheet can settle differently on each slab. Here the two slabs' changes are 0.03 eV apart (0.7% of the work function).", "caution": "Some of these results are doubtful; see the notes after them.", "definitions": "The electron barrier is the sheet's conduction edge less the Fermi level, and the hole barrier the Fermi level less its valence edge. The spacing is between the two facing planes of atoms. The work of separation parts the two without letting either relax.", "free_sheet": {"structure": "1T", "lattice_A": [4.556, 4.556], "ionisation_energy_eV": 6.732, "electron_affinity_eV": 4.278}, "values": {"electron_barrier_eV": -0.366, "hole_barrier_eV": 2.82, "work_function_of_slab_underside_eV": 4.41, "vacuum_level_change_on_adding_sheet_eV": -0.546, "rigid_work_of_separation_J_per_m2": 0.398, "spacing_between_outer_planes_A": 2.979}, "cells": [{"contact_thickness": "4 planes", "contact_strains": [0.0347, 0.0347], "area_A2": 53.92, "weight": 0.5, "values": {"electron_barrier_eV": -0.356, "hole_barrier_eV": 2.81, "work_function_of_slab_underside_eV": 4.43, "vacuum_level_change_on_adding_sheet_eV": -0.562, "rigid_work_of_separation_J_per_m2": 0.394, "spacing_between_outer_planes_A": 2.989}, "largest_force_eV_per_A": 0.023, "structure_from_learned_potential": {"cell_A": [[0.0, 7.891, 0.0], [-6.834, -3.945, 0.0], [0.0, 0.0, 27.792]], "symbols": ["I", "Pb", "I", "I", "Pb", "I", "I", "Pb", "I", "Ag", "Ag", "Ag", "Ag", "Ag", "Ag", "Ag", "Ag", "Ag", "Ag", "Ag", "Ag", "Ag", "Ag", "Ag", "Ag", "Ag", "Ag", "Ag", "Ag", "Ag", "Ag", "Ag", "Ag", "Ag", "Ag", "Ag", "Ag"], "positions_A": [[-8.974, 2.737, 20.792], [-8.987, 5.369, 18.9], [-6.703, 4.048, 16.996], [-4.426, 2.741, 20.792], [-4.423, 5.37, 18.9], [-2.144, 4.048, 16.954], [-6.702, 6.676, 20.792], [-6.705, 9.308, 18.9], [-4.422, 7.993, 16.953], [-0.003, -0.0, 13.889], [-0.968, 2.812, 13.89], [-2.918, 0.575, 13.891], [-4.88, -1.701, 13.89], [-1.956, 5.652, 13.888], [-3.916, 3.378, 13.887], [-5.872, 1.133, 13.89], [-5.532, 2.818, 11.6], [-6.508, -2.254, 11.6], [-1.627, -0.564, 11.6], [-3.58, 5.073, 11.6], [-0.651, 4.509, 11.6], [-2.603, 2.254, 11.6], [-4.556, 0.0, 11.6], [-4.23, 1.691, 9.3], [-5.206, 4.509, 9.3], [-0.325, 6.2, 9.3], [-2.278, 3.945, 9.3], [-6.183, -0.564, 9.3], [-1.302, 1.127, 9.3], [-3.254, -1.127, 9.3], [-2.929, 0.564, 7.0], [-3.905, 3.382, 7.0], [-5.857, 1.127, 7.0], [-0.976, 2.818, 7.0], [-4.881, -1.691, 7.0], [0.0, 0.0, 7.0], [-1.952, 5.636, 7.0]]}, "structure_after_dft": {"cell_A": [[0.0, 7.891, 0.0], [-6.834, -3.945, 0.0], [0.0, 0.0, 27.792]], "symbols": ["I", "Pb", "I", "I", "Pb", "I", "I", "Pb", "I", "Ag", "Ag", "Ag", "Ag", "Ag", "Ag", "Ag", "Ag", "Ag", "Ag", "Ag", "Ag", "Ag", "Ag", "Ag", "Ag", "Ag", "Ag", "Ag", "Ag", "Ag", "Ag", "Ag", "Ag", "Ag", "Ag", "Ag", "Ag"], "positions_A": [[-8.968, 2.739, 20.695], [-8.993, 5.374, 18.818], [-6.704, 4.053, 16.92], [-4.435, 2.745, 20.695], [-4.41, 5.374, 18.81], [-2.144, 4.05, 16.855], [-6.699, 6.671, 20.694], [-6.703, 9.299, 18.808], [-4.42, 7.997, 16.852], [-0.003, -0.004, 13.893], [-0.962, 2.814, 13.886], [-2.914, 0.573, 13.888], [-4.881, -1.704, 13.883], [-1.957, 5.652, 13.89], [-3.913, 3.374, 13.886], [-5.869, 1.132, 13.884], [-5.532, 2.818, 11.617], [-6.508, -2.254, 11.617], [-1.627, -0.564, 11.617], [-3.58, 5.073, 11.617], [-0.651, 4.509, 11.617], [-2.603, 2.254, 11.617], [-4.556, 0.0, 11.617], [-4.23, 1.691, 9.337], [-5.206, 4.509, 9.337], [-0.325, 6.2, 9.337], [-2.278, 3.945, 9.337], [-6.183, -0.564, 9.337], [-1.302, 1.127, 9.337], [-3.254, -1.127, 9.337], [-2.929, 0.564, 7.061], [-3.905, 3.382, 7.061], [-5.857, 1.127, 7.061], [-0.976, 2.818, 7.061], [-4.881, -1.691, 7.061], [0.0, 0.0, 7.061], [-1.952, 5.636, 7.061]]}}, {"contact_thickness": "5 planes", "contact_strains": [0.0347, 0.0347], "area_A2": 53.92, "weight": 0.5, "values": {"electron_barrier_eV": -0.376, "hole_barrier_eV": 2.83, "work_function_of_slab_underside_eV": 4.391, "vacuum_level_change_on_adding_sheet_eV": -0.53, "rigid_work_of_separation_J_per_m2": 0.402, "spacing_between_outer_planes_A": 2.969}, "largest_force_eV_per_A": 0.005, "structure_from_learned_potential": {"cell_A": [[0.0, 7.891, 0.0], [-6.834, -3.945, 0.0], [0.0, 0.0, 30.118]], "symbols": ["I", "Pb", "I", "I", "Pb", "I", "I", "Pb", "I", "Ag", "Ag", "Ag", "Ag", "Ag", "Ag", "Ag", "Ag", "Ag", "Ag", "Ag", "Ag", "Ag", "Ag", "Ag", "Ag", "Ag", "Ag", "Ag", "Ag", "Ag", "Ag", "Ag", "Ag", "Ag", "Ag", "Ag", "Ag", "Ag", "Ag", "Ag", "Ag", "Ag", "Ag", "Ag"], "positions_A": [[-8.973, 2.736, 23.117], [-8.992, 5.369, 21.225], [-6.705, 4.045, 19.327], [-4.43, 2.741, 23.118], [-4.422, 5.37, 21.224], [-2.145, 4.046, 19.278], [-6.704, 6.671, 23.118], [-6.706, 9.302, 21.225], [-4.424, 7.991, 19.276], [-0.001, -0.002, 16.211], [-0.964, 2.811, 16.21], [-2.915, 0.576, 16.212], [-4.877, -1.704, 16.21], [-1.955, 5.652, 16.208], [-3.914, 3.375, 16.207], [-5.871, 1.13, 16.211], [-5.532, 2.818, 13.918], [-6.508, -2.254, 13.918], [-1.627, -0.564, 13.918], [-3.58, 5.073, 13.918], [-0.651, 4.509, 13.918], [-2.603, 2.254, 13.918], [-4.556, 0.0, 13.918], [-4.23, 1.691, 11.614], [-5.206, 4.509, 11.614], [-0.325, 6.2, 11.614], [-2.278, 3.945, 11.614], [-6.183, -0.564, 11.614], [-1.302, 1.127, 11.614], [-3.254, -1.127, 11.614], [-2.929, 0.564, 9.303], [-3.905, 3.382, 9.303], [-5.857, 1.127, 9.303], [-0.976, 2.818, 9.303], [-4.881, -1.691, 9.303], [0.0, 0.0, 9.303], [-1.952, 5.636, 9.303], [-1.627, -0.564, 7.0], [-2.603, 2.254, 7.0], [-4.556, 0.0, 7.0], [-6.508, -2.254, 7.0], [-3.58, 5.073, 7.0], [-5.532, 2.818, 7.0], [-0.651, 4.509, 7.0]]}, "structure_after_dft": {"cell_A": [[0.0, 7.891, 0.0], [-6.834, -3.945, 0.0], [0.0, 0.0, 30.118]], "symbols": ["I", "Pb", "I", "I", "Pb", "I", "I", "Pb", "I", "Ag", "Ag", "Ag", "Ag", "Ag", "Ag", "Ag", "Ag", "Ag", "Ag", "Ag", "Ag", "Ag", "Ag", "Ag", "Ag", "Ag", "Ag", "Ag", "Ag", "Ag", "Ag", "Ag", "Ag", "Ag", "Ag", "Ag", "Ag", "Ag", "Ag", "Ag", "Ag", "Ag", "Ag", "Ag"], "positions_A": [[-8.967, 2.742, 22.983], [-8.998, 5.374, 21.097], [-6.702, 4.05, 19.211], [-4.435, 2.745, 22.984], [-4.408, 5.376, 21.097], [-2.147, 4.052, 19.132], [-6.705, 6.666, 22.983], [-6.702, 9.293, 21.096], [-4.425, 7.995, 19.126], [-0.001, -0.003, 16.195], [-0.965, 2.814, 16.187], [-2.916, 0.571, 16.189], [-4.882, -1.701, 16.184], [-1.955, 5.65, 16.188], [-3.911, 3.375, 16.183], [-5.866, 1.132, 16.185], [-5.532, 2.818, 13.922], [-6.508, -2.254, 13.922], [-1.627, -0.564, 13.922], [-3.58, 5.073, 13.922], [-0.651, 4.509, 13.922], [-2.603, 2.254, 13.922], [-4.556, 0.0, 13.922], [-4.23, 1.691, 11.641], [-5.206, 4.509, 11.641], [-0.325, 6.2, 11.641], [-2.278, 3.945, 11.641], [-6.183, -0.564, 11.641], [-1.302, 1.127, 11.641], [-3.254, -1.127, 11.641], [-2.929, 0.564, 9.361], [-3.905, 3.382, 9.361], [-5.857, 1.127, 9.361], [-0.976, 2.818, 9.361], [-4.881, -1.691, 9.361], [0.0, 0.0, 9.361], [-1.952, 5.636, 9.361], [-1.627, -0.564, 7.094], [-2.603, 2.254, 7.094], [-4.556, 0.0, 7.094], [-6.508, -2.254, 7.094], [-3.58, 5.073, 7.094], [-5.532, 2.818, 7.094], [-0.651, 4.509, 7.094]]}}], "notes_on_the_results": {"notes": ["a negative electron barrier means that there is none, and its size is overstated, by up to 0.62 eV, since in the slab's own method, which has no spin–orbit coupling, that band begins to fill so much later", "some of the sheet's atoms lie about a bond's length from the contact's, so mixed states may lie in its gap"]}, "run_times": ["starting structure from the learned potential PET-MAD, 2 runs (37 to 44 atoms): 20 to 22 s each on 16 vCPUs (AMD EPYC).", "r²SCAN+rVV10 relaxation in our DFT code, 2 runs (37 to 44 atoms): 87 to 202 s each on 16 vCPUs (AMD EPYC).", "r²SCAN+rVV10 single point in our DFT code, 2 runs (37 to 44 atoms): 130 to 229 s each on 16 vCPUs (AMD EPYC).", "r²SCAN+rVV10 single points on the whole and its two parts in our DFT code, 2 runs (37 to 44 atoms): 89 to 226 s each on 16 vCPUs (AMD EPYC, Intel Xeon).", "single point in r²SCAN+rVV10, in our DFT code, 2 runs (28 to 35 atoms): 98 to 256 s each on 8 vCPUs (Intel Xeon).", "HSE06 run on the free sheet of PbI₂ for its spin–orbit shifts, without the coupling, started from r²SCAN, in our DFT code (3 atoms): 760 s on 16 vCPUs (Intel Xeon).", "HSE06 run on the free sheet of PbI₂ for its spin–orbit shifts, with the coupling, started from r²SCAN, in our DFT code (3 atoms): 3,174 s on 16 vCPUs (Intel Xeon)."]}